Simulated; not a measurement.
{"formula": "Ba3SiO5", "space_group": "I4/mcm", "property": "electric field gradients and quadrupole couplings", "method": {"name": "r²SCAN", "program": "dft", "known_error": "In our tests on 74 crystals, 83 quadrupole couplings of various elements lay typically 10% from the measured ones, and within 25% four times in five, though small ones can be far off."}, "notes": ["The gradients are for atoms at rest. Vzz is the tensor's principal value of largest size. A coupling is the size of eQVzz/h, for the isotope's tabulated quadrupole moment Q (Stone, IAEA, INDC(NDS)-0833, 2021). A site's number counts its element's sites in the structure's order.", "The remaining notes are on the crystal's structure and ground state.", "The gap in r²SCAN is typically 20 to 30% too narrow, by our tests."], "values": {"sites": {"Ba1": {"Vzz_1e21_V_per_m2": -8.8, "asymmetry": 0.0, "isotope": "137Ba", "quadrupole_coupling_size_MHz": 50.2, "highest_NQR_line_MHz": 25.1}, "Ba2": {"Vzz_1e21_V_per_m2": -13.1, "asymmetry": 0.33, "isotope": "137Ba", "quadrupole_coupling_size_MHz": 74.8, "highest_NQR_line_MHz": 38.1}, "Si": {"Vzz_1e21_V_per_m2": -0.82, "asymmetry": 0.0}, "O1": {"Vzz_1e21_V_per_m2": 1.53, "asymmetry": 0.0, "Vzz_axis": "along c (towards a neighbouring Ba)", "isotope": "17O", "quadrupole_coupling_size_MHz": 0.948, "highest_NQR_line_MHz": 0.284}, "O2": {"Vzz_1e21_V_per_m2": 3.19, "asymmetry": 0.49, "Vzz_axis": "towards a neighbouring Si", "isotope": "17O", "quadrupole_coupling_size_MHz": 1.98, "highest_NQR_line_MHz": 0.568}}}, "structure": {"cell": {"a": 7.299, "c": 11.274}, "sites": [["Ba", "4a", 0, 0, 0.25], ["Ba", "8h", 0.1825, 0.6825, 0], ["Si", "4b", 0, 0.5, 0.25], ["O", "4c", 0, 0, 0], ["O", "16l", 0.1272, 0.6272, 0.3373]], "relaxed_in": "r²SCAN", "starting_structure": "a measured one from the Crystallography Open Database"}, "ground_state": {"method": "r²SCAN", "program": "dft", "energy_above_hull_meV_per_atom": 0, "magnetic_order": "none"}, "notes_on_the_results": {"notes": ["By Löwdin's projections, O1's p orbital along the axis of Vzz holds 1.66 electrons, and the two across it 1.67 each on average; O2's p orbital along the axis of Vzz holds 1.63 electrons, and the two across it 1.73 each on average. These counts move charge from anions to cations, so they compare only between sites with like neighbours, and to about 0.03 electron. So small an imbalance says little about the gradient."]}, "run_times": {"this_property": ["r²SCAN single point with electric field gradients (18 atoms, 5×5×5 k-mesh): 9 s on 4 vCPUs (AMD EPYC).", "r²SCAN single point (18 atoms, 5×5×5 k-mesh): 20 s on 4 vCPUs (Intel Xeon).", "Together these used 1.9 vCPU-minutes."]}}